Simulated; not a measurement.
{"material": "P-6m2 WC(10-11) on P6₃/mmc Nb₂GaC(0001)", "family": "joints between two conductors", "design": {"substrate": "Nb2GaC", "film": "WC", "fit": 1}, "method": "One abrupt interface between two stoichiometric slabs in vacuum, at 0 K, with the film strained to the substrate. Indices are on the axes of each space group's standard setting. Each crystal was relaxed beforehand in r²SCAN+rVV10 in VASP. The learned potential PET-MAD ranked its faces and endings, and with D3 chose the arrangement, and but for magnetic metals and some other magnets set the film's thinning and inner displacements and each slab's far face, which DFT holds as they are. r²SCAN+rVV10 in our DFT code (PAW, 480 eV, dipole correction) relaxed up to 6 Å on each side of the interface, and the same atoms of each slab alone, for up to three pairs of endings. The values are those of the pair with the highest work of separation less the cost of its two cuts, which is the potential's less what the bare slabs gain in DFT.", "check_against_measurements": {"summary": "The works were compared with published values for 30 pairs. The 6 pairs of solid elements, whose values rest on estimated surface energies, were 0.27 J/m² off (root mean square), but the 24 of a metal on a carbide, nitride or boride, mostly measured as liquid drops and then raised by 28% (the median by which the solid metals' calculated surface energies exceed their liquids' measured surface tensions), were 1.3 J/m² too high on average, and their differences hardly beat predicting none (1.15 against 1.26 J/m²). The work functions of 41 faces, nearly all of elements, were 0.31 eV off, and 0.11 eV too low on average. Works between other compounds, and the distance, are unchecked. About a fifth of the library was added after this comparison: most of its magnets, ordered alloys and semimetals, every crystal of over 24 atoms, and those with Pr, Nd or a noble gas.", "properties": {"work of separation": {"bar": "missed, with an error in a change of 1.18 J/m², against a bar of 0.45 and 1.44 for predicting no change", "least_change_taken_as_resolved": "1.45 J/m²"}, "contact potential": {"bar": "missed, with an error in a change of 0.41 eV, against a bar of 0.30 and 0.82 for predicting no change", "least_change_taken_as_resolved": "0.45 eV"}}}, "warnings": ["Nothing tests how far the two crystals would react in time, or whether this interface could be grown. Other faces, endings or oxygen contents can give very different values."], "substrate": {"formula": "Nb2GaC", "space_group": "P6_3/mmc", "lattice_lengths_A": [3.126, 3.126, 13.54], "face": "(0001)", "cells_in_the_ending": 1, "outer_planes_before_relaxing": "Nb, C at 1.2 Å, Nb at 2.5 Å", "on_the_relaxed_bare_face": "each element's outermost atom lies at a depth of 0.0 Å for Nb, 1.1 Å for C and 4.6 Å for Ga", "bare_work_function_eV": 4.74}, "film": {"formula": "WC", "space_group": "P-6m2", "lattice_lengths_A": [2.905, 2.905, 2.833], "face": "(10-11)", "cells_in_the_ending": 1, "outer_planes_before_relaxing": "W, C at 0.3 Å, W at 1.9 Å, C at 2.2 Å", "on_the_relaxed_bare_face": "each element's outermost atom lies at a depth of 0.0 Å for W and 0.2 Å for C", "note": "The lattice lengths are the unstrained crystal's, and the bare levels the strained film's.", "bare_work_function_eV": 4.23}, "fit": "6 cells of WC(10-11) on 8 of Nb₂GaC(0001), with [1-543] along [5-4-10], in 67.7 Å² and 148 atoms; the film is strained by +2.8% and −0.3% in the plane and −0.6% along its normal", "values": {"work_of_separation_J_per_m2": 5.45, "shortest_distance_across_A": 2.33, "contact_potential_eV": -0.51}, "standard_errors": {}, "definitions": {"work_of_separation_J_per_m2": "The energy to part the interface into two relaxed slabs, with the film still strained.", "shortest_distance_across_A": "The shortest distance between an atom of the substrate and one of the film.", "contact_potential_eV": "The film's work function less the substrate's, on the bare faces that join."}, "search": ["the learned potential PET-MAD, with D3's dispersion, relaxed 32 placings of 2 pairs of endings, and has a work of separation of 5.95 J/m² for this one", "Nb₂GaC ends, before relaxing and in one cell of its face, in Nb, C at 1.2 Å, Nb at 2.5 Å", "WC ends, before relaxing and in one cell of its face, in W, C at 0.3 Å, W at 1.9 Å, C at 2.2 Å"], "other_endings": [], "bonding": "shortest distance across 2.33 Å (C–Nb, the film's atom first); contacts within 1.17 times their covalent radii and 0.7 Å of both atoms' shortest: C–Nb 8.9 per nm² at 2.33–2.78 Å, W–Nb 20.7 per nm² at 2.68–3.21 Å", "structure": {"cell_A": [[-1.563, 8.122, 0.0], [-7.815, -2.707, 0.0], [0.0, 0.0, 38.4]], "symbols": "Ga Nb C Nb Ga Nb C Nb Ga Nb C Nb Ga Nb C Nb Ga Nb C Nb Ga Nb C Nb Ga Nb C Nb Ga Nb C Nb Ga Nb C Nb Ga Nb C Nb Ga Nb C Nb Ga Nb C Nb Ga Nb C Nb Ga Nb C Nb Ga Nb C Nb Ga Nb C Nb C W C W C W C W C W C W C W C W C W C W C W C W C W C W C W C W C W C W C W C W C W C W C W C W C W C W C W C W C W C W C W C W C W C W C W C W C W C W C W C W C W C W", "substrate_atoms": 64, "positions_from_the_learned_potential_A": [[-6.25, 1.8, 6.68], [-4.69, 0.9, 8.79], [-6.26, -0.0, 10.01], [-6.25, 1.8, 11.24], [-4.69, 0.9, 13.4], [-6.21, 1.81, 15.52], [-6.22, 0.02, 16.7], [-4.73, 0.88, 18.12], [-7.81, 4.51, 6.68], [-6.25, 3.61, 8.79], [-7.82, 2.71, 10.01], [-7.82, 4.51, 11.24], [-6.25, 3.61, 13.4], [-7.81, 4.52, 15.51], [-7.83, 2.73, 16.67], [-6.33, 3.6, 17.99], [-3.12, 1.8, 6.68], [-1.57, 0.9, 8.79], [-3.13, -0.0, 10.01], [-3.13, 1.8, 11.24], [-1.56, 0.9, 13.4], [-3.13, 1.8, 15.62], [-3.14, -0.01, 16.89], [-1.52, 0.92, 18.08], [-4.69, 4.51, 6.68], [-3.13, 3.61, 8.79], [-4.69, 2.71, 10.01], [-4.69, 4.51, 11.24], [-3.13, 3.61, 13.4], [-4.67, 4.51, 15.61], [-4.7, 2.7, 16.84], [-3.07, 3.57, 18.13], [-4.69, -0.91, 6.68], [-4.69, 6.32, 8.79], [-6.26, 5.41, 10.01], [-4.69, -0.9, 11.24], [-4.69, 6.32, 13.4], [-4.64, -0.9, 15.58], [-6.23, 5.41, 16.77], [-4.66, 6.26, 18.18], [-7.81, -0.91, 6.68], [-6.25, -1.81, 8.79], [-0.0, -0.0, 10.01], [-7.82, -0.9, 11.24], [-6.25, -1.8, 13.4], [-7.84, -0.89, 15.53], [-0.02, 0.01, 16.73], [-6.28, -1.77, 17.87], [-1.56, 4.51, 6.68], [-7.82, 0.9, 8.79], [-1.57, 2.71, 10.01], [-1.57, 4.51, 11.24], [-7.82, 0.9, 13.4], [-1.6, 4.52, 15.56], [-1.57, 2.71, 16.8], [-7.8, 0.97, 17.87], [-3.12, 7.22, 6.68], [-1.57, 6.32, 8.79], [-3.13, 5.41, 10.01], [-3.13, 7.22, 11.24], [-1.56, 6.32, 13.4], [-3.16, 7.22, 15.6], [-3.14, 5.4, 16.86], [-1.56, 6.37, 17.98], [-2.9, -0.32, 31.72], [-5.01, -0.19, 31.43], [-6.09, 6.44, 29.89], [-2.81, -0.26, 29.61], [-4.13, 0.54, 28.01], [-6.05, 6.48, 27.71], [-5.8, -0.84, 26.14], [-4.08, 0.58, 25.83], [-3.56, -0.87, 24.27], [-5.76, -0.81, 23.95], [-3.16, 1.36, 22.44], [-3.53, -0.82, 22.07], [-4.82, 0.01, 20.48], [-6.99, -0.06, 20.23], [-6.8, -1.67, 31.72], [-1.1, 1.17, 31.43], [-2.18, 7.8, 29.89], [-6.72, -1.61, 29.61], [-8.04, -0.82, 28.01], [-2.14, 7.83, 27.71], [-1.89, 0.51, 26.14], [-7.99, -0.77, 25.83], [-7.47, -2.23, 24.26], [-1.84, 0.55, 23.96], [-7.06, -0.01, 22.4], [-7.44, -2.22, 22.04], [-0.93, 1.27, 20.48], [-3.12, 1.42, 20.29], [-2.64, 5.55, 31.72], [-4.75, 5.68, 31.43], [-4.27, 4.19, 29.89], [-2.55, 5.61, 29.61], [-3.87, 6.4, 28.01], [-4.23, 4.22, 27.71], [-5.53, 5.02, 26.14], [-3.82, 6.45, 25.83], [-3.3, 4.99, 24.27], [-5.5, 5.07, 23.96], [-2.9, 7.21, 22.44], [-3.26, 5.04, 22.06], [-4.56, 5.88, 20.49], [-6.73, 5.87, 20.26], [-6.54, 4.2, 31.72], [-8.66, 4.32, 31.43], [-8.17, 2.84, 29.89], [-6.46, 4.26, 29.61], [-7.77, 5.05, 28.01], [-8.13, 2.87, 27.71], [-1.63, 6.38, 26.14], [-7.73, 5.09, 25.83], [-7.21, 3.64, 24.26], [-1.58, 6.41, 23.96], [-6.81, 5.86, 22.42], [-7.18, 3.66, 22.05], [-8.48, 4.43, 20.42], [-2.88, 7.24, 20.27], [-0.81, 3.29, 31.72], [-2.92, 3.42, 31.43], [-2.44, 1.93, 29.89], [-0.73, 3.35, 29.61], [-2.04, 4.15, 28.01], [-2.4, 1.97, 27.71], [-3.71, 2.77, 26.14], [-1.99, 4.19, 25.83], [-1.48, 2.74, 24.26], [-3.67, 2.81, 23.96], [-1.06, 4.96, 22.41], [-1.43, 2.76, 22.05], [-2.73, 3.59, 20.48], [-4.93, 3.66, 20.28], [-4.72, 1.94, 31.72], [-6.83, 2.07, 31.43], [-6.35, 0.58, 29.89], [-4.64, 2.0, 29.61], [-5.95, 2.79, 28.01], [-6.31, 0.61, 27.71], [-7.62, 1.41, 26.14], [-5.9, 2.84, 25.83], [-5.39, 1.38, 24.26], [-7.58, 1.45, 23.95], [-4.98, 3.61, 22.43], [-5.36, 1.43, 22.06], [-6.64, 2.22, 20.45], [-1.02, 4.93, 20.23]], "relaxed_positions_A": [[-6.25, 1.8, 6.68], [-4.69, 0.9, 8.79], [-6.26, -0.0, 10.01], [-6.25, 1.8, 11.24], [-4.69, 0.9, 13.4], [-6.22, 1.82, 15.51], [-6.23, 0.03, 16.7], [-4.75, 0.9, 18.13], [-7.81, 4.51, 6.68], [-6.25, 3.61, 8.79], [-7.82, 2.71, 10.01], [-7.82, 4.51, 11.24], [-6.25, 3.61, 13.4], [-7.81, 4.53, 15.5], [-7.83, 2.75, 16.68], [-6.31, 3.6, 17.98], [-3.12, 1.8, 6.68], [-1.57, 0.9, 8.79], [-3.13, -0.0, 10.01], [-3.13, 1.8, 11.24], [-1.56, 0.9, 13.4], [-3.14, 1.81, 15.63], [-3.13, 0.01, 16.89], [-1.5, 0.92, 18.09], [-4.69, 4.51, 6.68], [-3.13, 3.61, 8.79], [-4.69, 2.71, 10.01], [-4.69, 4.51, 11.24], [-3.13, 3.61, 13.4], [-4.67, 4.52, 15.6], [-4.68, 2.71, 16.84], [-3.04, 3.59, 18.15], [-4.69, -0.91, 6.68], [-4.69, 6.32, 8.79], [-6.26, 5.41, 10.01], [-4.69, -0.9, 11.24], [-4.69, 6.32, 13.4], [-4.64, -0.88, 15.55], [-6.22, 5.42, 16.76], [-4.67, 6.29, 18.16], [-7.81, -0.91, 6.68], [-6.25, -1.81, 8.79], [-0.0, -0.0, 10.01], [-7.82, -0.9, 11.24], [-6.25, -1.8, 13.4], [-7.84, -0.87, 15.52], [-0.0, 0.03, 16.74], [-6.24, -1.76, 17.85], [-1.56, 4.51, 6.68], [-7.82, 0.9, 8.79], [-1.57, 2.71, 10.01], [-1.57, 4.51, 11.24], [-7.82, 0.9, 13.4], [-1.6, 4.53, 15.56], [-1.55, 2.72, 16.83], [-7.76, 1.0, 17.91], [-3.12, 7.22, 6.68], [-1.57, 6.32, 8.79], [-3.13, 5.41, 10.01], [-3.13, 7.22, 11.24], [-1.56, 6.32, 13.4], [-3.16, 7.23, 15.61], [-3.13, 5.42, 16.87], [-1.53, 6.38, 18.0], [-2.95, -0.42, 31.71], [-5.06, -0.29, 31.43], [-6.14, 6.35, 29.89], [-2.87, -0.35, 29.6], [-4.18, 0.44, 28.0], [-6.1, 6.38, 27.71], [-5.85, -0.94, 26.14], [-4.13, 0.48, 25.83], [-3.61, -0.97, 24.26], [-5.8, -0.9, 23.96], [-3.2, 1.26, 22.43], [-3.57, -0.91, 22.07], [-4.84, -0.08, 20.45], [-7.02, -0.15, 20.25], [-6.86, -1.77, 31.71], [-1.15, 1.07, 31.43], [-2.24, 7.7, 29.89], [-6.78, -1.71, 29.6], [-8.09, -0.92, 28.0], [-2.2, 7.74, 27.71], [-1.94, 0.41, 26.14], [-8.04, -0.87, 25.83], [-7.52, -2.32, 24.26], [-1.89, 0.46, 23.97], [-7.1, -0.09, 22.39], [-7.47, -2.3, 22.06], [-0.97, 1.2, 20.45], [-3.16, 1.34, 20.32], [-2.69, 5.45, 31.71], [-4.8, 5.58, 31.43], [-4.32, 4.09, 29.89], [-2.61, 5.51, 29.6], [-3.92, 6.3, 28.0], [-4.28, 4.13, 27.71], [-5.59, 4.93, 26.14], [-3.87, 6.35, 25.83], [-3.35, 4.9, 24.26], [-5.54, 4.97, 23.96], [-2.93, 7.13, 22.43], [-3.3, 4.95, 22.08], [-4.59, 5.79, 20.47], [-6.77, 5.79, 20.28], [-6.6, 4.1, 31.71], [-8.71, 4.23, 31.43], [-8.23, 2.74, 29.89], [-6.52, 4.16, 29.6], [-7.83, 4.95, 28.0], [-8.19, 2.77, 27.71], [-1.68, 6.28, 26.14], [-7.78, 5.0, 25.83], [-7.26, 3.54, 24.25], [-1.63, 6.32, 23.96], [-6.85, 5.77, 22.4], [-7.21, 3.57, 22.04], [-8.54, 4.34, 20.42], [-2.91, 7.17, 20.3], [-0.87, 3.19, 31.71], [-2.98, 3.32, 31.43], [-2.5, 1.83, 29.89], [-0.78, 3.26, 29.6], [-2.1, 4.05, 28.0], [-2.46, 1.87, 27.71], [-3.77, 2.67, 26.14], [-2.05, 4.09, 25.83], [-1.53, 2.64, 24.26], [-3.71, 2.71, 23.96], [-1.1, 4.87, 22.4], [-1.47, 2.69, 22.07], [-2.78, 3.51, 20.46], [-4.96, 3.59, 20.3], [-4.77, 1.84, 31.71], [-6.89, 1.97, 31.43], [-6.4, 0.48, 29.89], [-4.69, 1.9, 29.6], [-6.01, 2.69, 28.0], [-6.36, 0.52, 27.71], [-7.67, 1.32, 26.14], [-5.96, 2.74, 25.83], [-5.44, 1.29, 24.26], [-7.62, 1.36, 23.96], [-5.03, 3.51, 22.42], [-5.39, 1.33, 22.06], [-6.68, 2.12, 20.31], [-1.06, 4.87, 20.26]], "largest_force_eV_per_A": 0.043}, "run_times": ["structure search with the learned potential PET-MAD and D3 (148 atoms): 168 s on 16 vCPUs (AMD EPYC).", "r²SCAN+rVV10 relaxation of a slab in our DFT code, 3 runs (64 to 148 atoms): 30 to 606 s each on 16 vCPUs (AMD EPYC, Intel Xeon).", "r²SCAN+rVV10 single point of a slab in our DFT code, 3 runs (64 to 148 atoms): 121 to 207 s each on 16 vCPUs (AMD EPYC, Intel Xeon)."]}